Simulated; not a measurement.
{"material": "amorphous Hf₀.₆Ga₀.₄O₁.₅₄N₀.₁₇ on GaN", "family": "amorphous insulators on GaN and silicon carbide", "design": {"channel": "GaN", "host": "Hf", "guest": "Ga", "share": 0.4, "nitrogen": 0.1}, "what": "one cell of amorphous Hf₀.₆Ga₀.₄O₁.₅₄N₀.₁₇", "formula": "Ga16Hf24N6O63", "method": "Quenched from the melt with the learned potential PET-MAD, which also gave the vibrations, and relaxed with its cell in r²SCAN (our DFT code). The gap with vibrations is from one snapshot, so its difference from the gap at rest is noisy. A gap is at Γ. It passes over one filled level for every 20 anions, and up to as many empty ones that are spread over fewer than ten atoms. The optical permittivity is from r²SCAN in VASP.", "check_against_measurements": {"summary": "Barriers for holes were compared with 18 photoemission values from three groups, mostly of simple oxides on GaN. A change of insulator within one group's values was 0.63 eV off, against 1.03 eV for predicting no change, but among the metal oxides alone it was hardly better than predicting no change. Barriers for electrons failed the same check (1.6 eV off, no better than no change), and oxynitrides, the interface's own dipole and the other properties are unchecked.", "properties": {"barrier for holes": {"bar": "missed, with an error in a change of 0.63 eV, where 0.5 was allowed and predicting no change gives 1.03", "least_change_taken_as_resolved": "0.65 eV"}}, "failed": {"barrier for electrons": "an error in a change of 1.63 eV, against a bar of 0.50 and 1.60 for predicting no change"}}, "known_limit": "Against 12 measured cases on GaN and SiC, ten of this method's conduction edges were within about 0.8 eV, as often high as low. MgO's was about 3 eV too low, and that of an oxide of Al and Ti 1.5 eV too high. So a change in the barrier for electrons between insulators was no better than predicting none.", "caveats": ["By our own rule, a cell is partly crystallised if its cations' strongest Bragg peak is over half a perfect crystal's. Glassy ones have 0.15 to 0.4 of it, and some lie between.", "The hybrid's gaps of these glasses can miss those of real films by about 2 eV either way. Silica's is 9.9 eV against a measured 8.9 (Afanas'ev and Stesmans, 2000), and MgO's barriers on GaN are 2.3 eV for holes and 0.1 for electrons, against a measured 1.2 and 2.8 (Supardan and colleagues, 2019)."], "quench_ps": 13.8, "partly_crystallised": false, "density_g_cm3": 7.988, "optical_permittivity_zz": 4.161, "gap_ev": {"r2scan": 3.552, "hse06": 4.472, "dielectric_dependent_pbe0": 5.124, "dielectric_dependent_pbe0_with_vibrations": 4.771}, "cations": {"Ga": {"anions_around": 4.375, "median_bond_angstrom": 1.885}, "Hf": {"anions_around": 6.458, "median_bond_angstrom": 2.122}}, "largest_force_left_ev_angstrom": 0.21, "structure_from_learned_potential": {"lattice_angstrom": [[11.12, 0.0, 0.0], [0.0, 11.12, 0.0], [0.0, 0.0, 11.12]], "sites_fractional": [["Ga", 0.6549, 0.4342, 0.108], ["O", 0.4011, 0.3644, 0.2971], ["O", 0.16, 0.4076, 0.4293], ["Hf", 0.0606, 0.7935, 0.5535], ["Hf", 0.9458, 0.1287, 0.1735], ["O", 0.3887, 0.4596, 0.5384], ["N", 0.4402, 0.1833, 0.7485], ["Hf", 0.8984, 0.0788, 0.447], ["Hf", 0.2015, 0.589, 0.0123], ["O", 0.7101, 0.0111, 0.556], ["O", 0.7437, 0.8651, 0.2871], ["O", 0.8137, 0.4335, 0.0499], ["N", 0.9222, 0.9615, 0.1069], ["Hf", 0.9578, 0.7361, 0.8696], ["O", 0.9322, 0.7499, 0.6746], ["Hf", 0.9149, 0.8216, 0.2379], ["O", 0.9146, 0.8822, 0.4334], ["Hf", 0.8089, 0.338, 0.3827], ["O", 0.6923, 0.2193, 0.6381], ["O", 0.5399, 0.7148, 0.8703], ["O", 0.9496, 0.9182, 0.8617], ["O", 0.2245, 0.6159, 0.2089], ["O", 0.0254, 0.0936, 0.3331], ["Hf", 0.2571, 0.2623, 0.3288], ["Hf", 0.4578, 0.6415, 0.1633], ["O", 0.1975, 0.7063, 0.6497], ["Ga", 0.3859, 0.0594, 0.1643], ["O", 0.1462, 0.9283, 0.6666], ["O", 0.6926, 0.7249, 0.538], ["O", 0.1358, 0.2111, 0.7208], ["N", 0.0991, 0.6509, 0.4307], ["Hf", 0.5612, 0.1864, 0.8915], ["Hf", 0.4594, 0.849, 0.9647], ["Hf", 0.2307, 0.7599, 0.3219], ["Hf", 0.0565, 0.0502, 0.7641], ["Ga", 0.6871, 0.696, 0.9674], ["Ga", 0.9967, 0.4898, 0.7338], ["O", 0.6894, 0.4099, 0.5023], ["O", 0.8993, 0.3657, 0.7836], ["O", 0.8689, 0.5191, 0.6274], ["O", 0.6806, 0.3224, 0.8523], ["Ga", 0.337, 0.0717, 0.853], ["O", 0.1146, 0.7611, 0.9786], ["O", 0.0526, 0.5288, 0.097], ["Hf", 0.845, 0.2908, 0.936], ["Ga", 0.732, 0.8681, 0.4645], ["O", 0.1544, 0.3498, 0.2091], ["O", 0.8887, 0.132, 0.8412], ["O", 0.4465, 0.7311, 0.6406], ["Ga", 0.8924, 0.567, 0.1078], ["Ga", 0.778, 0.659, 0.6632], ["O", 0.7703, 0.1513, 0.0538], ["Ga", 0.0939, 0.2846, 0.566], ["O", 0.1857, 0.4143, 0.9272], ["N", 0.5692, 0.2859, 0.0699], ["Ga", 0.7834, 0.0928, 0.6982], ["O", 0.2046, 0.1842, 0.4906], ["O", 0.9869, 0.2588, 0.0415], ["O", 0.385, 0.9841, 0.5777], ["O", 0.8659, 0.716, 0.0365], ["Hf", 0.1319, 0.9282, 0.0575], ["Hf", 0.2796, 0.3464, 0.7853], ["O", 0.3761, 0.4936, 0.7854], ["O", 0.4959, 0.2272, 0.4761], ["O", 0.5493, 0.0578, 0.2133], ["O", 0.9315, 0.051, 0.6261], ["O", 0.6719, 0.0596, 0.8233], ["Hf", 0.0762, 0.517, 0.2896], ["Ga", 0.5836, 0.8992, 0.2535], ["N", 0.7954, 0.1638, 0.3083], ["O", 0.4658, 0.0486, 0.9764], ["O", 0.3272, 0.6737, 0.456], ["O", 0.7886, 0.6654, 0.832], ["O", 0.9206, 0.6431, 0.2552], ["Hf", 0.5, 0.7196, 0.4602], ["O", 0.3094, 0.9301, 0.0954], ["Ga", 0.4253, 0.348, 0.127], ["Ga", 0.3115, 0.8415, 0.6708], ["O", 0.3521, 0.7078, 0.0191], ["Ga", 0.4887, 0.61, 0.7532], ["N", 0.6212, 0.5938, 0.0899], ["Ga", 0.2665, 0.0287, 0.4695], ["O", 0.5285, 0.5794, 0.3467], ["O", 0.6829, 0.8682, 0.9647], ["O", 0.659, 0.3645, 0.2724], ["O", 0.6301, 0.539, 0.6996], ["Hf", 0.2297, 0.5537, 0.5405], ["O", 0.0975, 0.8413, 0.22], ["O", 0.3641, 0.9058, 0.8152], ["Hf", 0.5288, 0.1116, 0.5951], ["O", 0.367, 0.4911, 0.0792], ["O", 0.3177, 0.0826, 0.3209], ["O", 0.5384, 0.8105, 0.1236], ["O", 0.9262, 0.4166, 0.2878], ["Hf", 0.1683, 0.268, 0.0473], ["O", 0.3242, 0.2155, 0.1448], ["O", 0.1751, 0.0296, 0.8998], ["Ga", 0.6578, 0.1892, 0.1953], ["O", 0.0548, 0.5876, 0.8478], ["O", 0.3015, 0.229, 0.9219], ["Hf", 0.7333, 0.394, 0.6839], ["O", 0.1234, 0.1034, 0.1215], ["O", 0.5632, 0.8841, 0.4195], ["O", 0.1835, 0.8899, 0.445], ["Hf", 0.8074, 0.9896, 0.9576], ["O", 0.9362, 0.261, 0.5057], ["O", 0.409, 0.7797, 0.2922], ["Hf", 0.5183, 0.4088, 0.4286], ["O", 0.1378, 0.4296, 0.6623]]}, "structure_after_r2scan": {"lattice_angstrom": [[10.938, -0.108, 0.036], [-0.108, 11.114, 0.264], [0.036, 0.264, 11.108]], "sites_fractional": [["Ga", 0.6621, 0.4324, 0.1203], ["O", 0.4265, 0.4116, 0.2711], ["O", 0.2191, 0.4274, 0.4549], ["Hf", 0.0522, 0.7908, 0.5403], ["Hf", 0.9483, 0.1083, 0.186], ["O", 0.4355, 0.5155, 0.532], ["N", 0.394, 0.1779, 0.7429], ["Hf", 0.9197, 0.077, 0.4727], ["Hf", 0.2024, 0.5823, 0.9618], ["O", 0.6147, 0.0162, 0.5745], ["O", 0.7499, 0.8297, 0.2786], ["O", 0.8177, 0.4377, 0.0537], ["N", 0.9252, 0.9481, 0.1006], ["Hf", 0.948, 0.7338, 0.8748], ["O", 0.9324, 0.7545, 0.6851], ["Hf", 0.9082, 0.7849, 0.1982], ["O", 0.8856, 0.8935, 0.4654], ["Hf", 0.8243, 0.3338, 0.3886], ["O", 0.6193, 0.2271, 0.6849], ["O", 0.5404, 0.7245, 0.8725], ["O", 0.9762, 0.9197, 0.8694], ["O", 0.2458, 0.6253, 0.2438], ["O", 0.0437, 0.0789, 0.344], ["Hf", 0.3111, 0.2677, 0.336], ["Hf", 0.4322, 0.59, 0.173], ["O", 0.1933, 0.7546, 0.653], ["Ga", 0.3793, 0.0645, 0.155], ["O", 0.0715, 0.006, 0.5853], ["O", 0.6896, 0.7226, 0.5558], ["O", 0.1337, 0.2227, 0.7141], ["N", 0.096, 0.6311, 0.4746], ["Hf", 0.5438, 0.2016, 0.8742], ["Hf", 0.4515, 0.8378, 0.9878], ["Hf", 0.2585, 0.8013, 0.2747], ["Hf", 0.0286, 0.0742, 0.7574], ["Ga", 0.6848, 0.6695, 0.953], ["Ga", 0.9949, 0.4804, 0.7317], ["O", 0.699, 0.383, 0.5169], ["O", 0.8983, 0.3557, 0.7934], ["O", 0.8642, 0.5156, 0.6272], ["O", 0.6858, 0.3202, 0.8738], ["Ga", 0.3301, 0.0541, 0.8444], ["O", 0.1171, 0.7536, 0.9659], ["O", 0.0884, 0.4982, 0.0918], ["Hf", 0.8453, 0.2839, 0.9567], ["Ga", 0.7233, 0.8552, 0.448], ["O", 0.1624, 0.3414, 0.2633], ["O", 0.9055, 0.1294, 0.8832], ["O", 0.4291, 0.7137, 0.6492], ["Ga", 0.9284, 0.5258, 0.1376], ["Ga", 0.7907, 0.6583, 0.6713], ["O", 0.7764, 0.1303, 0.0767], ["Ga", 0.1219, 0.3053, 0.5554], ["O", 0.1697, 0.359, 0.918], ["N", 0.5865, 0.279, 0.0919], ["Ga", 0.7057, 0.0798, 0.6929], ["O", 0.2299, 0.1953, 0.4915], ["O", 0.9706, 0.2714, 0.094], ["O", 0.3445, 0.9847, 0.5713], ["O", 0.8802, 0.6789, 0.0569], ["Hf", 0.1086, 0.9316, 0.0317], ["Hf", 0.276, 0.3409, 0.7836], ["O", 0.319, 0.5348, 0.794], ["O", 0.4691, 0.2559, 0.4506], ["O", 0.5414, 0.0408, 0.2182], ["O", 0.8648, 0.0795, 0.6539], ["O", 0.66, 0.0516, 0.8512], ["Hf", 0.1104, 0.5192, 0.3239], ["Ga", 0.5896, 0.8754, 0.2262], ["N", 0.8009, 0.1568, 0.3283], ["O", 0.4377, 0.0668, 0.9786], ["O", 0.3362, 0.72, 0.435], ["O", 0.7925, 0.6066, 0.8349], ["O", 0.9677, 0.6319, 0.2683], ["Hf", 0.5087, 0.6958, 0.4788], ["O", 0.2949, 0.9227, 0.1064], ["Ga", 0.4324, 0.3449, 0.0704], ["Ga", 0.333, 0.8473, 0.6702], ["O", 0.3474, 0.6871, 0.0165], ["Ga", 0.476, 0.6072, 0.7777], ["N", 0.5914, 0.5786, 0.0735], ["Ga", 0.2028, 0.0332, 0.4539], ["O", 0.5482, 0.5992, 0.3371], ["O", 0.7753, 0.8131, 0.9013], ["O", 0.6854, 0.4002, 0.2871], ["O", 0.5993, 0.5162, 0.7203], ["Hf", 0.2556, 0.5898, 0.5653], ["O", 0.095, 0.828, 0.1973], ["O", 0.3707, 0.8947, 0.8234], ["Hf", 0.4679, 0.1242, 0.5798], ["O", 0.3198, 0.4669, 0.0725], ["O", 0.3141, 0.0798, 0.3188], ["O", 0.6189, 0.881, 0.0558], ["O", 0.9448, 0.42, 0.2889], ["Hf", 0.151, 0.3014, 0.0916], ["O", 0.3253, 0.2265, 0.1401], ["O", 0.1707, 0.036, 0.8774], ["Ga", 0.6609, 0.1632, 0.2002], ["O", 0.0519, 0.5806, 0.8437], ["O", 0.4211, 0.3336, 0.9027], ["Hf", 0.7232, 0.3959, 0.703], ["O", 0.1186, 0.1072, 0.104], ["O", 0.5608, 0.8585, 0.4005], ["O", 0.1681, 0.8773, 0.4151], ["Hf", 0.7998, 0.9783, 0.9581], ["O", 0.9633, 0.2658, 0.5033], ["O", 0.4453, 0.7797, 0.1981], ["Hf", 0.5451, 0.4274, 0.4149], ["O", 0.1471, 0.4425, 0.6643]]}, "run_times": ["r²SCAN and HSE06 on the channel's crystal in our DFT code (4 atoms): 11 s on 16 vCPUs (Intel Xeon).", "melt, quench and vibrations of the glass with PET-MAD, 6 runs (109 atoms): 2,004 to 2,450 s each on 4 vCPUs (AMD EPYC).", "r²SCAN relaxation of the glass in our DFT code, 6 runs (109 atoms): 331 to 1,352 s each on 16 vCPUs (Intel Xeon).", "levels of the glass in our DFT code, once with HSE06 and twice with dielectric-dependent PBE0, 6 runs (109 atoms): 667 to 1,414 s each on 16 vCPUs (Intel Xeon).", "melt and quench of the insulator on the channel with PET-MAD, 10 runs (285 atoms): 552 to 1,284 s each on 16 vCPUs (AMD EPYC, Intel Xeon).", "r²SCAN relaxation of the stack in our DFT code, 10 runs (375 atoms): 332 to 1,032 s each on 16 vCPUs (AMD EPYC, Intel Xeon)."]}